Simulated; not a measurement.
{"formula": "Ca2LaNbO6", "space_group": "R3", "property": "point defect", "of": {"defect": "interstitial H"}, "method": {"name": "r²SCAN supercell at one k-point, searched from several starting structures in PBEsol, corrected for its size, and set against HSE06's band edges", "program": "VASP 6.6.1, with our DFT code for the band edges and the permittivity, and pydefect 0.10.1 for the correction", "known_error": "Hydrogen's levels were 0.07 eV from measured ones on average in eight semiconductors, though in wide gaps it came out deep where a shallow state is also seen; formation energies were 0.5 eV off for Schottky and Frenkel pairs, nearly all in halides, and a like calculation of neutral oxygen vacancies was 0.8 eV off."}, "notes": ["Charges from +1 to −1 were calculated, in a supercell of 60 atoms whose images lie 10.1 Å apart. There, at one mean-value k-point, away from Γ, VASP relaxed twelve defect structures with PBEsol, and then, with r²SCAN, the best at each charge that the defect held. A relaxation stops, often at its first step in the second functional, once it is predicted to gain under 4 meV more in the first or 8 meV in the second, and that gain is counted. One that runs out of steps may have up to 50 meV left. The size correction (after Kumagai and Oba) uses a static permittivity of 21.", "Only its likeliest places were calculated, so a lower one may have been missed. Only the nearest neighbours are listed, so longer bonds may be left out. In such a compound of Nb, HSE06's gap may be too wide as well as too narrow, and the levels' depths err with it. The edges' error also passes into the formation energies of charged states, and of those with a shallow or localised carrier.", "The remaining notes are on the crystal's structure and ground state.", "The crystal lies 60 meV per atom above another structure of this formula, one built by analogy with a form of Ca₂NdNbO₆, in space group Pc.", "In a wide-gap oxide of Ti, V, Nb, Ta, Mo or W, the gap in r²SCAN is typically 0 to 15% below the measured edge of absorption, by our tests."], "values": {"host_band_gap_eV": 5.32, "stable_charges": [1, -1], "transition_levels": [{"charges": "+1/-1", "above_valence_band_eV": 3.85, "below_conduction_band_eV": 1.47}], "formation_energy_with_fermi_level_at_valence_band_top_eV": {"+1": -2.12, "-1": 5.58}, "formation_energy_with_fermi_level_in_mid_gap_eV": 0.54, "growth_for_these_energies": {"favours_the_defect": "most", "chemical_potentials_from_elements_at_0_K_eV": {"H": -0.71}, "in_equilibrium_with": ["H₂ gas at 1000 K and 1 bar"]}}, "structure": {"cell": {"a": 5.771, "c": 14.967}, "sites": [["Ca", "3a", 0, 0, 0], ["Ca", "3a", 0, 0, 0.4956], ["La", "3a", 0, 0, 0.2241], ["Nb", "3a", 0, 0, 0.71], ["O", "9b", 0.0163, 0.3926, 0.4383], ["O", "9b", 0.066, 0.6712, 0.2839]], "relaxed_in": "r²SCAN", "starting_structure": "a calculated one from the Alexandria database"}, "ground_state": {"method": "r²SCAN", "program": "our DFT code", "energy_above_hull_meV_per_atom": 60, "magnetic_order": "none"}, "notes_on_the_results": {"notes": ["Aligned by the mean electrostatic potential, HSE06's valence-band top lies 0.71 eV below r²SCAN's, and its conduction-band bottom 0.42 eV above r²SCAN's, whose gap is 4.20 eV with the supercell's settings. Unless it is said below, a deep level stays put while those edges move, so its depth changes by that edge's shift.", "The level (+1/−1) takes more than one electron at once (negative U), and there the charge 0 lies 0.37 eV higher with its electron self-trapped (and its self-interaction taken out).", "At a charge of +1, it has 1 O at 1.00 Å. At a charge of −1, it has 1 Nb at 1.82 Å and 1 Ca at 2.27 Å.", "The following capture's numbers are only for information, and aren't settled, since one of its two states is never stable. At a charge of 0 the defect can capture a hole from the valence-band top, which frees 4.22 eV. The atoms then move, by 1.8 amu^½ Å in mass-weighted distance, and give 0.99 eV to phonons, so the emission peaks at 3.22 eV. Of that relaxation, 0.33 eV is the correction for the cell's size, mostly for the ions' polarisation beyond it. The motion and its forces are only those within the cell. By the forces that set off that motion, the phonons' mean energy is 75 meV, and so the Huang–Rhys factor is 13. That makes the band 0.64 eV wide at half its height in the cold, and 0.68 eV at 300 K. The two states' parabolas cross 2.6 eV up, which is the classical barrier to capture without light. Any error in HSE06's gap passes into these energies. This capture is at the level (+1/0), 4.22 eV above the valence-band top and 1.11 eV below the conduction-band bottom. That isn't among the levels above, since the state at a charge of 0 misses being stable by 0.37 eV where it comes nearest. In that state the electron traps itself. 77% of its orbital is on one Nb, with 12% in all on two O nearby. The Nb's 6 bonds to O, of 1.89 to 2.48 Å, lengthen by between 0.00 and 0.15 Å.", "With the Fermi level at the valence-band top, the formation energy is 2.10 eV at a charge of 0. By these runs that charge is never stable.", "H₂ is taken as no richer than at 1000 K and 1 bar, and all else is at 0 K. Steam and hydrogen's other gaseous compounds are counted only as solids at 0 K, so in a crystal that hydrogen reduces easily the true formation energy is higher. With the Fermi level less than 2.12 eV above the valence-band top its energy is below zero, so it would form until it had pushed the Fermi level back."]}, "run_times": {"this_property": ["Our DFT code, r²SCAN single point (10 atoms, 4×4×4 k-mesh): 8 s on 4 vCPUs (AMD EPYC).", "Our DFT code, HSE06 single point with band energies (10 atoms, 50 k-points, bands at 6 k-points): 46 s on 16 vCPUs (AMD EPYC).", "Our DFT code, r²SCAN single point with band energies (10 atoms, 5×5×5 k-mesh, bands at 4 k-points): 9 s on 4 vCPUs (AMD EPYC).", "Our DFT code, r²SCAN DFPT Γ-point phonons, permittivity and Born charges with their ground state (10 atoms, 4×4×4 k-mesh, further k-points of its own for the field's response): 19 s on 16 vCPUs (AMD EPYC).", "pydefect, finite-size charge corrections, 19 runs: 2 to 4 s each on 4 vCPUs (Intel Xeon), summing to 44 s.", "Its runs, timed or not, include those on the perfect crystal, and any on an element, but not those behind its hull of competing phases."]}}